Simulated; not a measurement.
{"formula": "Mn2Pt2O7", "space_group": "Fd-3m", "property": "magnetic moments under pressure", "method": {"name": "r²SCAN+U (U = 1.7 eV on Mn), from cells of slightly less and more volume with the shape and atoms relaxed, at 0 K", "program": "dft", "known_error": "In our tests of r²SCAN on three strongly magnetic metals, the net moment's fall with pressure was within 12% of the measured one in two of them, but three times too small in YFe₂, and in 29 crystals whose d ln m/d ln V was 1 or more, another meta-GGA found no magnetic order in half, and typically differed by a factor of two in the rest."}, "notes": ["The values leave out spin–orbit coupling.", "The remaining notes are on the crystal's structure and ground state.", "r²SCAN+U can choose the wrong magnetic order, or give one to a crystal that really has none."], "caution": "The crystal's structure or ground state is in some doubt; see the notes after the results.", "structure": {"origin_choice": 2, "cell": {"a": 9.798}, "sites": [["Mn", "16c", 0, 0, 0], ["Pt", "16d", 0.5, 0.5, 0.5], ["O", "8a", 0.125, 0.125, 0.125], ["O", "48f", 0.4038, 0.125, 0.125]], "relaxed_in": "r²SCAN+U (U = 1.7 eV on Mn)", "starting_structure": "a calculated one from the Alexandria database"}, "values": {"log_moment_slope_with_log_volume": 0.71, "hydrostatic_bulk_modulus_GPa": 184}, "ground_state": {"method": "r²SCAN+U", "program": "dft", "energy_above_hull_meV_per_atom": 58, "magnetic_order": "ferromagnetic"}, "notes_on_the_results": {"notes": ["With 2% less and more volume (steps of 0.02 in ln V), and the shape and atoms relaxed, in the same magnetic order, the pressure changes by +3.86 and −3.49 GPa, which is a bulk modulus of 184 GPa.", "The integral of the spin density's size, which is 0.89 μB per atom, changes by −1.41% when squeezed and by +1.42% when stretched, so d ln m/d ln V is 0.71. The net moment doesn't change.", "The remaining notes are on the crystal's structure and ground state.", "The Mn ions lie on a symmetry axis and, by a rough count from the net moment, may have their d level partly filled, and no run started from a Jahn–Teller distortion that alternates from ion to ion. So r²SCAN+U could have missed a gap that needs such a distortion, or an order of the orbitals or charges.", "The crystal comes out as a metal with its U, which suits insulators: a U favours moments, and an order of charges or orbitals that would open a gap can be missed."]}, "run_times": {"this_property": ["r²SCAN+U relaxation in a fixed cell, 3 runs (22 atoms, 7×7×7 k-mesh, spin-polarised, 3 steps): 17 to 23 s each on 16 vCPUs (AMD EPYC), summing to 62 s."]}}